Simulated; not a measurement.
{"formula": "Na2TlOsBr8", "space_group": "P2/m", "property": "altermagnetism and spin splitting", "method": {"name": "r²SCAN+rVV10", "program": "dft", "known_error": "Its classing of a given order agreed with a second analysis for all 137 antiferromagnets in our tests, so it is as sure as the calculated order and structure."}, "notes": ["The values leave out spin–orbit coupling.", "The remaining notes are on the crystal's structure and ground state.", "Without a U, the gap in r²SCAN+rVV10 of a compound with moments on an open d shell can be several times too narrow.", "The magnetic orders were compared without spin–orbit coupling, which is strong on Os, and can change which is lowest.", "r²SCAN+rVV10 can choose the wrong magnetic order, or give one to a crystal that really has none."], "values": {"is_altermagnet": false, "largest_spin_moment_within_a_sphere_μB": 0.73}, "structure": {"cell": {"a": 6.01, "b": 8.152, "c": 7.005, "beta": 92.14}, "sites": [["Na", "2i", 0, 0.2457, 0], ["Tl", "1c", 0, 0, 0.5], ["Os", "1f", 0, 0.5, 0.5], ["Br", "2m", 0.2754, 0, 0.1864], ["Br", "2n", 0.2369, 0.5, 0.2126], ["Br", "4o", 0.2422, 0.2808, 0.6462]], "relaxed_in": "r²SCAN+rVV10", "starting_structure": "a calculated one from the Alexandria database"}, "ground_state": {"method": "r²SCAN+rVV10", "program": "dft", "energy_above_hull_meV_per_atom": 48, "magnetic_order": "antiferromagnetic"}, "notes_on_the_results": {"notes": ["In the calculated order, spins are opposed in all of the Os–Os pairs at 6.01 Å and in all at 7.00 Å. The real crystal's pattern can be another.", "It isn't an altermagnet, since a translation takes one spin's atoms to the other's, which makes the two spins' bands the same at every k-point. None of the orders that were searched is one."]}}